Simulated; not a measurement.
{"formula": "PtTe2F", "space_group": "C2/m", "property": "electric field gradients and quadrupole couplings", "method": {"name": "r²SCAN+rVV10", "program": "dft", "known_error": "In our tests on 74 crystals, 83 quadrupole couplings of various elements lay typically 10% from the measured ones, and within 25% four times in five, though small ones can be far off."}, "notes": ["The gradients are for atoms at rest. Vzz is the tensor's principal value of largest size. A site's number counts its element's sites in the structure's order.", "Spin–orbit coupling is left out, which can move the gradients at and beside Pt and Te. In our tests it moved some heavy elements' by next to nothing, and Bi's in Bi₂Se₃ by over half.", "The remaining notes are on the crystal's structure and ground state.", "The ground state's two gaps alone don't show whether spin–orbit coupling has inverted the bands.", "Without spin–orbit coupling, a narrow gap in r²SCAN+rVV10 of a compound of Sb, Te, Hg or Tl can be too wide as well as too narrow.", "With spin–orbit coupling a gap in r²SCAN+rVV10 is usually too narrow, unless the bands are inverted, so it needn't be nearer the real one than the gap without."], "caution": "Some of these results are doubtful; see the notes after them.", "structure": {"cell": {"a": 13.099, "b": 3.953, "c": 7.164, "beta": 103.14}, "sites": [["Pt", "2a", 0, 0, 0], ["Pt", "2d", 0, 0.5, 0.5], ["Te", "4i", 0.1018, 0, 0.3736], ["Te", "4i", 0.3902, 0, 0.1065], ["F", "4i", 0.2744, 0, 0.8606]], "relaxed_in": "r²SCAN+rVV10", "starting_structure": "a calculated one from the Alexandria database"}, "values": {"sites": {"Pt1": {"Vzz_1e21_V_per_m2": null}, "Pt2": {"Vzz_1e21_V_per_m2": null}, "Te1": {"Vzz_1e21_V_per_m2": 19.7, "asymmetry": 0.58}, "Te2": {"Vzz_1e21_V_per_m2": 83.2, "asymmetry": 0.18}, "F": {"Vzz_1e21_V_per_m2": 14.2, "asymmetry": 0.05, "Vzz_axis": "towards a neighbouring Te"}}}, "ground_state": {"method": "r²SCAN+rVV10", "program": "dft", "energy_above_hull_meV_per_atom": 94, "magnetic_order": "none"}, "notes_on_the_results": {"notes": ["In 10²¹ V/m², Vzz comes out as +11.0 (asymmetry 0.38) at Pt1 and +28.1 (asymmetry 0.26) at Pt2. That isn't given as a value, since it's what is left of large parts that cancel, on which our codes have disagreed.", "By Löwdin's projections, F's p orbital along the axis of Vzz holds 1.71 electrons, and the two across it 1.95 each on average. These counts move charge from anions to cations, so they compare only between sites with like neighbours, and to about 0.03 electron. In our tests such counts followed large changes of a gradient, but not always those of about 10%."]}, "run_times": {"this_property": ["r²SCAN+rVV10 single point with electric field gradients (8 atoms, 225 k-points): 24 s on 4 vCPUs (AMD EPYC).", "r²SCAN+rVV10 single point (8 atoms, 225 k-points): 31 s on 4 vCPUs (AMD EPYC).", "Together these used 3.7 vCPU-minutes."]}}